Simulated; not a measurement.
{"formula": "CsFeCl3·2H2O", "space_group": "Pcca", "property": "altermagnetism and spin splitting", "method": {"name": "r²SCAN+U (U = 2.5 eV on Fe)", "program": "dft", "known_error": "Its classing of a given order agreed with a second analysis for all 137 antiferromagnets in our tests, so it is as sure as the calculated order and structure."}, "notes": ["These values belong to the calculated collinear order, which may well not be the real one, and another order would have others.", "The remaining notes are on the crystal's structure and ground state.", "In our tests on five chlorides and bromides, the gap in r²SCAN with a U was up to 1.5 eV too narrow.", "r²SCAN+U can choose the wrong magnetic order, or give one to a crystal that really has none."], "caution": "Some of these results are doubtful; see the notes after them.", "values": {"is_altermagnet": false, "largest_spin_moment_within_a_sphere_μB": 3.49, "best_other_order_less_best_altermagnet_meV_per_magnetic_atom": -0.1}, "structure": {"cell": {"a": 8.953, "b": 7.286, "c": 11.382}, "sites": [["Cs", "4d", 0.25, 0, 0.1465], ["Fe", "4c", 0, 0.4727, 0.25], ["O", "8f", 0.0688, 0.3141, 0.867], ["H", "8f", 0.0214, 0.3132, 0.9443], ["H", "8f", 0.1764, 0.3063, 0.881], ["Cl", "4e", 0.25, 0.5, 0.1512], ["Cl", "8f", 0.088, 0.2322, 0.3896]], "relaxed_in": "r²SCAN+U (U = 2.5 eV on Fe)", "starting_structure": "a measured one, of the deuterated compound, from the Crystallography Open Database"}, "ground_state": {"method": "r²SCAN+U", "program": "dft", "energy_above_hull_meV_per_atom": 0, "magnetic_order": "antiferromagnetic"}, "notes_on_the_results": {"notes": ["In the calculated order, spins are opposed in all of the Fe–Fe pairs at 4.49 Å and in all at 5.70 Å. The real crystal's pattern can be another.", "It isn't an altermagnet, since an inversion takes one spin's atoms to the other's, which makes the two spins' bands the same at every k-point. Of the orders that were searched, the best altermagnet lies within 0.5 meV per Fe of it, which is too close to rank. That compares the best order of each sort on the structure and k-points of the search's rougher runs, and so leaves out what each gains by relaxing."]}}